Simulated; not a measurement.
{"formula": "Nb2NiRuSn2", "space_group": "I-42d", "property": "infrared spectrum", "method": {"name": "r²SCAN, from the harmonic vibrations at Γ and the Born charges", "program": "dft", "known_error": "In our tests of r²SCAN on 200 measured infrared and Raman lines of 41 crystals, half of the frequencies were within 1.6% and nine in ten within 7%, soft ones worst, but no intensity was compared with a measurement."}, "notes": ["By symmetry, the optical modes are 2A1 + 4B1, seen in Raman spectra alone; 5B2 + 9E, seen in both Raman and infrared spectra; and 4A2, seen in neither.", "The lines are at their harmonic, transverse frequencies. Stability away from Γ wasn't calculated. Intensities are areas, averaged over directions and for a mole of the formula as it's written. A relative one has the largest as 100, and is null where symmetry forbids the line. Brackets give the direction of the field that is absorbed. Only the main shares of the kinetic energy are given.", "The values leave out spin–orbit coupling.", "The remaining notes are on the crystal's structure and ground state.", "In an intermetallic compound, boride, carbide or silicide of a transition metal, the gap in r²SCAN can be too wide as well as too narrow."], "structure": {"cell": {"a": 6.085, "c": 12.134}, "sites": [["Nb", "8d", 0.2532, 0.25, 0.125], ["Ni", "4a", 0, 0, 0], ["Ru", "4b", 0, 0, 0.5], ["Sn", "8d", 0.7626, 0.25, 0.125]], "relaxed_in": "r²SCAN", "starting_structure": "a calculated one from the Open Quantum Materials Database"}, "values": {"infrared_active_lines": 14, "strongest_line_cm-1": 234, "its_intensity_km_per_mol": 1846, "total_intensity_km_per_mol": 3830, "highest_polar_longitudinal_frequency_cm-1": 279, "lines": [{"frequency_cm-1": 94, "symmetry": "A2", "relative_intensity": null, "raman_active": false, "kinetic_energy": "Sn 60%, Nb 40%"}, {"frequency_cm-1": 101, "symmetry": "B2 (∥ c)", "relative_intensity": 0, "raman_active": true, "kinetic_energy": "Sn 65%, Nb 20%"}, {"frequency_cm-1": 104, "symmetry": "E (⊥ c)", "relative_intensity": 0, "raman_active": true, "kinetic_energy": "Sn 62%, Nb 21%"}, {"frequency_cm-1": 107, "symmetry": "B1", "relative_intensity": null, "raman_active": true, "kinetic_energy": "Sn 64%, Nb 23%"}, {"frequency_cm-1": 121, "symmetry": "A1", "relative_intensity": null, "raman_active": true, "kinetic_energy": "Sn 68%, Nb 32%"}, {"frequency_cm-1": 132, "symmetry": "A2", "relative_intensity": null, "raman_active": false, "kinetic_energy": "Sn 70%, Nb 30%"}, {"frequency_cm-1": 139, "symmetry": "E (⊥ c)", "relative_intensity": 0, "raman_active": true, "kinetic_energy": "Sn 80%"}, {"frequency_cm-1": 177, "symmetry": "B2 (∥ c)", "relative_intensity": 0, "raman_active": true, "kinetic_energy": "Nb 51%, Ru 28%, Ni 18%"}, {"frequency_cm-1": 177, "symmetry": "B1", "relative_intensity": null, "raman_active": true, "kinetic_energy": "Nb 52%, Ru 25%, Ni 22%"}, {"frequency_cm-1": 179, "symmetry": "E (⊥ c)", "relative_intensity": 0, "raman_active": true, "kinetic_energy": "Nb 74%, Ru 17%"}, {"frequency_cm-1": 189, "symmetry": "E (⊥ c)", "relative_intensity": 0, "raman_active": true, "kinetic_energy": "Nb 62%, Ni 17%"}, {"frequency_cm-1": 195, "symmetry": "B2 (∥ c)", "relative_intensity": 4, "raman_active": true, "kinetic_energy": "Nb 51%, Sn 47%"}, {"frequency_cm-1": 196, "symmetry": "E (⊥ c)", "relative_intensity": 6, "raman_active": true, "kinetic_energy": "Nb 60%, Sn 38%"}, {"frequency_cm-1": 211, "symmetry": "E (⊥ c)", "relative_intensity": 6, "raman_active": true, "kinetic_energy": "Ru 51%, Ni 39%"}, {"frequency_cm-1": 221, "symmetry": "A2", "relative_intensity": null, "raman_active": false, "kinetic_energy": "Nb 60%, Sn 40%"}, {"frequency_cm-1": 230, "symmetry": "E (⊥ c)", "relative_intensity": 12, "raman_active": true, "kinetic_energy": "Ni 34%, Sn 31%, Nb 25%"}, {"frequency_cm-1": 232, "symmetry": "B2 (∥ c)", "relative_intensity": 63, "raman_active": true, "kinetic_energy": "Ru 43%, Nb 23%, Ni 18%"}, {"frequency_cm-1": 234, "symmetry": "E (⊥ c)", "relative_intensity": 100, "raman_active": true, "kinetic_energy": "Ni 58%"}, {"frequency_cm-1": 236, "symmetry": "A1", "relative_intensity": null, "raman_active": true, "kinetic_energy": "Nb 68%, Sn 32%"}, {"frequency_cm-1": 237, "symmetry": "B1", "relative_intensity": null, "raman_active": true, "kinetic_energy": "Sn 33%, Ru 32%, Nb 24%"}, {"frequency_cm-1": 241, "symmetry": "B2 (∥ c)", "relative_intensity": 4, "raman_active": true, "kinetic_energy": "Ni 47%, Sn 29%, Nb 22%"}, {"frequency_cm-1": 242, "symmetry": "E (⊥ c)", "relative_intensity": 12, "raman_active": true, "kinetic_energy": "Ru 52%, Ni 26%, Sn 19%"}, {"frequency_cm-1": 246, "symmetry": "A2", "relative_intensity": null, "raman_active": false, "kinetic_energy": "Nb 70%, Sn 30%"}, {"frequency_cm-1": 248, "symmetry": "B1", "relative_intensity": null, "raman_active": true, "kinetic_energy": "Ni 63%, Ru 36%"}]}, "ground_state": {"method": "r²SCAN", "program": "dft", "energy_above_hull_meV_per_atom": 0, "magnetic_order": "none"}, "notes_on_the_results": {"notes": ["The Born charges, as means over directions and each element's atoms, are 4.35 for Nb, −4.52 for Ni, −7.18 for Ru and 1.50 for Sn."]}, "run_times": {"this_property": ["r²SCAN DFPT Γ-point phonons, permittivity and Born charges with their ground state (12 atoms, 200 k-points, further k-points of its own for the field's response): 2.6 min on 16 vCPUs (AMD EPYC)."]}}